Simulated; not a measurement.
{"material": "amorphous La₀.₅Si₀.₅O₁.₅N₀.₁₇ on Si", "family": "amorphous insulators on silicon, germanium and other cubic channels", "design": {"channel": "Si", "host": "La", "guest": "Si", "share": 0.5, "nitrogen": 0.1}, "what": "one periodic stack of amorphous La₀.₅Si₀.₅O₁.₅N₀.₁₇ and Si(001), with two interfaces", "formula": "La21N9O76Si109", "method": "A stack is periodic, with two abrupt interfaces on Si(001), and has no native oxide, interlayer, hydrogen or fixed charge. The insulator has just enough extra anions to take the electrons of the faces' cut bonds. The insulator was melted and quenched between the faces by the learned potential PET-MAD, with every mass set to 25 u, under restraints that keep the channel whole, its back bonds free of anions, the anions apart and the film unpolarised. Then r²SCAN relaxed it for up to about eight steps at one k-point, with the channel's inner planes held, and lined up the two sides by the potentials at their atoms. The insulator's edges are medians over 6 cells of the glass alone, which PET-MAD quenched and r²SCAN relaxed. They are from PBE0 with 1/ε∞ of exact exchange, in one snapshot of PET-MAD's zero-point and 300 K vibrations. The channel's edges are HSE06's at r²SCAN's lattice, with the valence edge raised as spin–orbit coupling raises r²SCAN's. The code is our DFT code, but for the channel's lattice and spin–orbit shift and the glass's ε∞, which are VASP's.", "check_against_measurements": {"summary": "This method failed its check, against internal photoemission from one group on 12 channels and photoemission from seven groups on silicon. Between channels, a change in the insulator's conduction edge over the channel's valence edge was 0.68 eV off (root mean square), where 0.5 was allowed and predicting no change gives 0.70. A change of insulator was 0.69 eV off for electrons, against 0.64, and 0.87 for holes, against 0.92. Without silica, both were about twice as far off as predicting no change. Against internal photoemission, the conduction edges of insulators other than silica lay 0.5 eV too low on silicon, on average, and 0.5 eV too high on germanium. Barriers for holes were 0.7 eV too high on average, and Al₂O₃'s and HfO₂'s on silicon 0.9 to 2.3 eV too high. Nine of the alloy channels weren't compared, SiGe among them. The channel's gap, which the barrier for electrons subtracts, is unchecked, as are the density, the permittivity and the bonds.", "properties": {}}, "caveats": ["The potential feels no long-range field, and it sets where the ions near the interface end up, and so the interface's dipole. Melting eight pairs again in r²SCAN moved their mean barriers by up to 0.7 eV, and the standard errors leave that out.", "A stack has a gap if r²SCAN gives it over 0.3 eV at its one k-point. The others are averaged in, and the mean is unsound if they are the majority.", "By our own rule, a cell is partly crystallised if its cations' strongest Bragg peak is over half a perfect crystal's. Glassy ones have 0.15 to 0.4 of it, and some lie between.", "The hybrid's gaps of these glasses can miss those of real films by about 2 eV either way. Silica's is 9.9 eV against a measured 8.9 (Afanas'ev and Stesmans, 2000)."], "against_photoemission": "This very pair wasn't compared. In the check's AlLaO₃ on Si, the insulator's conduction edge over the channel's valence edge is within 0.1 eV of one group's measured value, and the barrier for holes is 0.36 eV above what follows from that group's gap of the insulator. In the check's Si₀.₆Hf₀.₄O₂ on Si, the insulator's conduction edge over the channel's valence edge is 0.28 eV above one group's measured value, and the barrier for holes is 1.22 eV above one group's measured value. In the check's LaLuO₃ on Si, the insulator's conduction edge over the channel's valence edge is 0.12 eV below one group's measured value, and the barrier for holes is 0.21 eV above what follows from that group's gap of the insulator. In the check's LaScO₃ on Si, the insulator's conduction edge over the channel's valence edge is 0.18 eV below one group's measured value, and the barrier for holes is within 0.1 eV of what follows from that group's gap of the insulator. In the check's SiO₂ on Si, the insulator's conduction edge over the channel's valence edge is 0.11 eV below the median of 3 series of measurements (whose values span 0.2 eV), and the barrier for holes is 1.13 eV above the median of 5 series of measurements (whose values span 0.5 eV). Nitrogen moves the valence edge, and this design may miss by another amount.", "this_stack": {"electron_barrier_ev": 3.024, "hole_barrier_ev": 1.574, "r2scan_gap_at_one_k_point_ev": 0.08}, "mean_of_all_stacks": {"electron_barrier_ev": 2.485, "hole_barrier_ev": 2.115, "percent_with_a_gap": 70.0}, "partly_crystallised": false, "strongest_bragg_peak_of_the_cations": 0.173, "mean_atom_of_the_channel_faces": {"bonds_to_insulator_anions": 1.812, "bonds_to_insulator_cations": 0.0, "bonds_along_the_face": 0.125, "share_with_under_four_bonds": 0.062}, "largest_force_left_ev_angstrom": 0.774, "quench_ps": 13.8, "structure_from_learned_potential": {"lattice_angstrom": [[10.88, 0.0, 0.0], [0.0, 10.88, 0.0], [0.0, 0.0, 31.45]], "sites_fractional": [["Si", 0.974, 0.9694, 0.4333], ["Si", 0.2826, 0.2568, 0.4374], ["Si", 0.0221, 0.5123, 0.4364], ["Si", 0.2402, 0.7112, 0.4323], ["Si", 0.517, 0.0052, 0.424], ["Si", 0.7318, 0.209, 0.4351], ["Si", 0.4731, 0.484, 0.4359], ["Si", 0.783, 0.76, 0.4282], ["Si", 0.1318, 0.3667, 0.3942], ["Si", 0.3798, 0.1281, 0.3862], ["Si", 0.1318, 0.8714, 0.3927], ["Si", 0.3755, 0.6127, 0.3864], ["Si", 0.6322, 0.3769, 0.3971], ["Si", 0.8767, 0.1167, 0.3893], ["Si", 0.6352, 0.8665, 0.3856], ["Si", 0.8882, 0.6166, 0.3878], ["Si", 0.0021, 0.25, 0.3484], ["Si", 0.2499, 0.9993, 0.3469], ["Si", 0.006, 0.7508, 0.3463], ["Si", 0.2438, 0.4922, 0.3457], ["Si", 0.508, 0.2579, 0.347], ["Si", 0.7511, 0.0003, 0.344], ["Si", 0.4989, 0.7473, 0.3457], ["Si", 0.7506, 0.4976, 0.3482], ["Si", 0.125, 0.125, 0.3027], ["Si", 0.375, 0.375, 0.3027], ["Si", 0.125, 0.625, 0.3027], ["Si", 0.375, 0.875, 0.3027], ["Si", 0.625, 0.125, 0.3027], ["Si", 0.875, 0.375, 0.3027], ["Si", 0.625, 0.625, 0.3027], ["Si", 0.875, 0.875, 0.3027], ["Si", 0.0, 0.0, 0.2595], ["Si", 0.25, 0.25, 0.2595], ["Si", 0.0, 0.5, 0.2595], ["Si", 0.25, 0.75, 0.2595], ["Si", 0.5, 0.0, 0.2595], ["Si", 0.75, 0.25, 0.2595], ["Si", 0.5, 0.5, 0.2595], ["Si", 0.75, 0.75, 0.2595], ["Si", 0.125, 0.375, 0.2162], ["Si", 0.375, 0.125, 0.2162], ["Si", 0.125, 0.875, 0.2162], ["Si", 0.375, 0.625, 0.2162], ["Si", 0.625, 0.375, 0.2162], ["Si", 0.875, 0.125, 0.2162], ["Si", 0.625, 0.875, 0.2162], ["Si", 0.875, 0.625, 0.2162], ["Si", 0.0, 0.25, 0.173], ["Si", 0.25, 0.0, 0.173], ["Si", 0.0, 0.75, 0.173], ["Si", 0.25, 0.5, 0.173], ["Si", 0.5, 0.25, 0.173], ["Si", 0.75, 0.0, 0.173], ["Si", 0.5, 0.75, 0.173], ["Si", 0.75, 0.5, 0.173], ["Si", 0.125, 0.125, 0.1297], ["Si", 0.375, 0.375, 0.1297], ["Si", 0.125, 0.625, 0.1297], ["Si", 0.375, 0.875, 0.1297], ["Si", 0.625, 0.125, 0.1297], ["Si", 0.875, 0.375, 0.1297], ["Si", 0.625, 0.625, 0.1297], ["Si", 0.875, 0.875, 0.1297], ["Si", 0.9977, 0.0024, 0.0902], ["Si", 0.2519, 0.2462, 0.0859], ["Si", 0.9969, 0.5004, 0.0844], ["Si", 0.2532, 0.7475, 0.0855], ["Si", 0.4982, 0.9996, 0.0848], ["Si", 0.7453, 0.2564, 0.085], ["Si", 0.4985, 0.5018, 0.0857], ["Si", 0.752, 0.7479, 0.0865], ["Si", 0.1241, 0.3702, 0.0439], ["Si", 0.3715, 0.1195, 0.0392], ["Si", 0.122, 0.8804, 0.0486], ["Si", 0.3768, 0.6228, 0.04], ["Si", 0.6197, 0.3826, 0.0388], ["Si", 0.8726, 0.1215, 0.0475], ["Si", 0.6247, 0.8696, 0.0438], ["Si", 0.8702, 0.6254, 0.0389], ["Si", 0.0178, 0.2182, 0.0039], ["Si", 0.2151, 0.0107, 0.9983], ["Si", 0.9793, 0.7862, 0.0043], ["Si", 0.2601, 0.478, 0.9987], ["Si", 0.4698, 0.2715, 0.9965], ["Si", 0.766, 0.9828, 0.003], ["Si", 0.5363, 0.72, 0.9982], ["Si", 0.7007, 0.5536, 0.9959], ["Si", 0.0168, 0.4706, 0.781], ["O", 0.7983, 0.2056, 0.7314], ["O", 0.1134, 0.4945, 0.6685], ["La", 0.0408, 0.9316, 0.8181], ["O", 0.3813, 0.1538, 0.5804], ["O", 0.6782, 0.7062, 0.5916], ["O", 0.9879, 0.0983, 0.7709], ["O", 0.7411, 0.5062, 0.5469], ["O", 0.0739, 0.9482, 0.9002], ["Si", 0.7533, 0.1288, 0.5262], ["O", 0.899, 0.7204, 0.8999], ["O", 0.5588, 0.9299, 0.6019], ["Si", 0.749, 0.0304, 0.8521], ["Si", 0.2942, 0.173, 0.6221], ["Si", 0.6999, 0.1443, 0.7005], ["Si", 0.4808, 0.5819, 0.7783], ["O", 0.4245, 0.8533, 0.8677], ["N", 0.9324, 0.5014, 0.8246], ["N", 0.9964, 0.3344, 0.755], ["La", 0.5506, 0.447, 0.695], ["La", 0.7765, 0.6598, 0.7653], ["O", 0.7411, 0.5162, 0.9454], ["Si", 0.1326, 0.1119, 0.5068], ["O", 0.8947, 0.0513, 0.8573], ["O", 0.6674, 0.1334, 0.8803], ["O", 0.5471, 0.7144, 0.7836], ["Si", 0.1889, 0.4512, 0.6265], ["O", 0.5782, 0.4692, 0.7771], ["O", 0.1603, 0.7799, 0.5811], ["O", 0.0613, 0.763, 0.962], ["O", 0.8299, 0.5281, 0.6218], ["O", 0.6625, 0.8102, 0.6662], ["O", 0.3187, 0.5314, 0.626], ["La", 0.4967, 0.0033, 0.912], ["O", 0.8391, 0.8245, 0.721], ["O", 0.1226, 0.6258, 0.4487], ["O", 0.337, 0.0536, 0.736], ["O", 0.7152, 0.8977, 0.8778], ["O", 0.7052, 0.6936, 0.4647], ["La", 0.1965, 0.6629, 0.7313], ["O", 0.0397, 0.0331, 0.4747], ["N", 0.1166, 0.1179, 0.9813], ["O", 0.1986, 0.5374, 0.958], ["N", 0.189, 0.0995, 0.8276], ["N", 0.8843, 0.8563, 0.4534], ["O", 0.0491, 0.1927, 0.5389], ["O", 0.6182, 0.1123, 0.4394], ["La", 0.5901, 0.1528, 0.6044], ["O", 0.2509, 0.9165, 0.9576], ["Si", 0.5926, 0.7972, 0.6213], ["La", 0.0772, 0.1594, 0.9026], ["La", 0.7406, 0.2533, 0.9359], ["N", 0.8122, 0.2681, 0.812], ["O", 0.1951, 0.9934, 0.5329], ["O", 0.995, 0.5829, 0.7468], ["O", 0.3024, 0.7357, 0.4811], ["O", 0.869, 0.8792, 0.9904], ["Si", 0.7036, 0.5478, 0.5938], ["O", 0.5716, 0.0981, 0.7226], ["O", 0.1013, 0.4831, 0.5866], ["N", 0.565, 0.496, 0.6132], ["Si", 0.44, 0.5808, 0.6015], ["Si", 0.8999, 0.2191, 0.7715], ["O", 0.4048, 0.1371, 0.6588], ["O", 0.3644, 0.3742, 0.9865], ["La", 0.742, 0.8008, 0.5241], ["O", 0.1636, 0.7716, 0.67], ["O", 0.4993, 0.7747, 0.9523], ["La", 0.0026, 0.6875, 0.6204], ["Si", 0.278, 0.4485, 0.8274], ["La", 0.0827, 0.8041, 0.5142], ["Si", 0.4291, 0.1433, 0.7114], ["O", 0.5264, 0.5044, 0.9077], ["O", 0.9387, 0.3335, 0.8866], ["O", 0.4851, 0.5739, 0.4773], ["O", 0.7106, 0.0484, 0.962], ["O", 0.6056, 0.0999, 0.5296], ["O", 0.723, 0.4157, 0.8703], ["Si", 0.7952, 0.88, 0.6769], ["Si", 0.7937, 0.7682, 0.8689], ["O", 0.4611, 0.7206, 0.6255], ["O", 0.3804, 0.3706, 0.4486], ["O", 0.4005, 0.6152, 0.5525], ["O", 0.8494, 0.7862, 0.8212], ["O", 0.9702, 0.4593, 0.4798], ["O", 0.78, 0.2139, 0.5682], ["La", 0.4113, 0.9002, 0.7976], ["O", 0.4158, 0.2832, 0.7261], ["O", 0.757, 0.0308, 0.6736], ["O", 0.4454, 0.0927, 0.838], ["O", 0.5313, 0.2183, 0.9544], ["La", 0.1927, 0.2136, 0.7649], ["O", 0.2425, 0.3097, 0.6296], ["Si", 0.4299, 0.6831, 0.5071], ["O", 0.6855, 0.6587, 0.8726], ["La", 0.5919, 0.2424, 0.8109], ["O", 0.4046, 0.581, 0.7331], ["O", 0.7853, 0.2148, 0.4843], ["O", 0.6806, 0.0387, 0.8067], ["La", 0.408, 0.0209, 0.5156], ["O", 0.7387, 0.5136, 0.7096], ["O", 0.8913, 0.8732, 0.6376], ["La", 0.927, 0.3947, 0.5489], ["Si", 0.1419, 0.8466, 0.9276], ["O", 0.9502, 0.2608, 0.6313], ["O", 0.1867, 0.7398, 0.8962], ["O", 0.938, 0.2744, 0.9653], ["La", 0.0411, 0.5632, 0.9043], ["O", 0.661, 0.2529, 0.6678], ["O", 0.1877, 0.072, 0.6271], ["O", 0.1732, 0.4684, 0.788], ["O", 0.5024, 0.8084, 0.5167], ["La", 0.2801, 0.8707, 0.6271], ["Si", 0.666, 0.5311, 0.8983], ["La", 0.3849, 0.6594, 0.8959], ["O", 0.9303, 0.7293, 0.5502], ["La", 0.9675, 0.0878, 0.6017], ["O", 0.8301, 0.0047, 0.5351], ["La", 0.9062, 0.4008, 0.6832], ["Si", 0.316, 0.1664, 0.8498], ["N", 0.2525, 0.1739, 0.4807], ["Si", 0.8593, 0.3782, 0.8454], ["O", 0.2196, 0.4938, 0.8712], ["O", 0.2195, 0.816, 0.7811], ["O", 0.3043, 0.1541, 0.9011], ["O", 0.38, 0.561, 0.8174], ["N", 0.3364, 0.3064, 0.8245]]}, "structure_after_r2scan": {"lattice_angstrom": [[10.88, 0.0, 0.0], [0.0, 10.88, 0.0], [0.0, 0.0, 31.45]], "sites_fractional": [["Si", 0.9751, 0.9685, 0.4356], ["Si", 0.277, 0.2569, 0.439], ["Si", 0.0191, 0.5148, 0.4374], ["Si", 0.2392, 0.7111, 0.4319], ["Si", 0.5178, 0.0091, 0.427], ["Si", 0.7315, 0.2156, 0.4347], ["Si", 0.4695, 0.4822, 0.4354], ["Si", 0.7811, 0.7577, 0.4259], ["Si", 0.1289, 0.3686, 0.3933], ["Si", 0.3749, 0.1287, 0.3872], ["Si", 0.1324, 0.8719, 0.3932], ["Si", 0.3753, 0.6142, 0.3861], ["Si", 0.6295, 0.3779, 0.3966], ["Si", 0.8797, 0.1196, 0.3911], ["Si", 0.6292, 0.8713, 0.3849], ["Si", 0.8899, 0.6139, 0.3854], ["Si", 0.0014, 0.2497, 0.3481], ["Si", 0.2497, 0.9987, 0.3471], ["Si", 0.0074, 0.7523, 0.3464], ["Si", 0.2436, 0.4932, 0.3459], ["Si", 0.5061, 0.2557, 0.3477], ["Si", 0.754, 0.0028, 0.3454], ["Si", 0.4984, 0.7474, 0.3454], ["Si", 0.7488, 0.4966, 0.3475], ["Si", 0.125, 0.125, 0.3027], ["Si", 0.375, 0.375, 0.3027], ["Si", 0.125, 0.625, 0.3027], ["Si", 0.375, 0.875, 0.3027], ["Si", 0.625, 0.125, 0.3027], ["Si", 0.875, 0.375, 0.3027], ["Si", 0.625, 0.625, 0.3027], ["Si", 0.875, 0.875, 0.3027], ["Si", 0.0, 0.0, 0.2595], ["Si", 0.25, 0.25, 0.2595], ["Si", 0.0, 0.5, 0.2595], ["Si", 0.25, 0.75, 0.2595], ["Si", 0.5, 0.0, 0.2595], ["Si", 0.75, 0.25, 0.2595], ["Si", 0.5, 0.5, 0.2595], ["Si", 0.75, 0.75, 0.2595], ["Si", 0.125, 0.375, 0.2162], ["Si", 0.375, 0.125, 0.2162], ["Si", 0.125, 0.875, 0.2162], ["Si", 0.375, 0.625, 0.2162], ["Si", 0.625, 0.375, 0.2162], ["Si", 0.875, 0.125, 0.2162], ["Si", 0.625, 0.875, 0.2162], ["Si", 0.875, 0.625, 0.2162], ["Si", 0.0, 0.25, 0.173], ["Si", 0.25, 0.0, 0.173], ["Si", 0.0, 0.75, 0.173], ["Si", 0.25, 0.5, 0.173], ["Si", 0.5, 0.25, 0.173], ["Si", 0.75, 0.0, 0.173], ["Si", 0.5, 0.75, 0.173], ["Si", 0.75, 0.5, 0.173], ["Si", 0.125, 0.125, 0.1297], ["Si", 0.375, 0.375, 0.1297], ["Si", 0.125, 0.625, 0.1297], ["Si", 0.375, 0.875, 0.1297], ["Si", 0.625, 0.125, 0.1297], ["Si", 0.875, 0.375, 0.1297], ["Si", 0.625, 0.625, 0.1297], ["Si", 0.875, 0.875, 0.1297], ["Si", 0.998, 0.0033, 0.0902], ["Si", 0.2484, 0.2485, 0.0854], ["Si", 0.9948, 0.5027, 0.0845], ["Si", 0.2523, 0.7484, 0.0861], ["Si", 0.4965, 0.0014, 0.085], ["Si", 0.7422, 0.2594, 0.0855], ["Si", 0.4967, 0.5023, 0.0858], ["Si", 0.7505, 0.7504, 0.0865], ["Si", 0.1214, 0.3753, 0.0434], ["Si", 0.3667, 0.1192, 0.0398], ["Si", 0.1203, 0.8784, 0.0488], ["Si", 0.3745, 0.6249, 0.0408], ["Si", 0.6162, 0.3829, 0.0383], ["Si", 0.8679, 0.1225, 0.0495], ["Si", 0.6227, 0.8726, 0.0442], ["Si", 0.8664, 0.6263, 0.0388], ["Si", 0.0111, 0.2213, 0.0053], ["Si", 0.2101, 0.0107, 0.9981], ["Si", 0.9748, 0.788, 0.0047], ["Si", 0.2601, 0.484, 0.9978], ["Si", 0.4634, 0.271, 0.9966], ["Si", 0.7638, 0.9872, 0.0034], ["Si", 0.5331, 0.722, 0.9993], ["Si", 0.6942, 0.5576, 0.9966], ["Si", 0.9991, 0.479, 0.7815], ["O", 0.769, 0.2169, 0.7348], ["O", 0.0953, 0.5179, 0.6666], ["La", 0.0273, 0.9376, 0.8194], ["O", 0.362, 0.1774, 0.5825], ["O", 0.6611, 0.724, 0.5906], ["O", 0.9688, 0.1075, 0.7706], ["O", 0.7319, 0.5314, 0.5464], ["O", 0.0566, 0.9554, 0.9021], ["Si", 0.7275, 0.1419, 0.5249], ["O", 0.8865, 0.7315, 0.8985], ["O", 0.5143, 0.9431, 0.5937], ["Si", 0.7338, 0.0412, 0.8514], ["Si", 0.2782, 0.1942, 0.6248], ["Si", 0.6949, 0.1541, 0.6966], ["Si", 0.4635, 0.6023, 0.7786], ["O", 0.412, 0.8591, 0.8702], ["N", 0.9223, 0.5084, 0.8267], ["N", 0.9778, 0.3432, 0.7549], ["La", 0.5385, 0.4577, 0.6986], ["La", 0.7565, 0.675, 0.7632], ["O", 0.7321, 0.524, 0.9456], ["Si", 0.1293, 0.1105, 0.5096], ["O", 0.8799, 0.0594, 0.8565], ["O", 0.6576, 0.1417, 0.8815], ["O", 0.5207, 0.7387, 0.783], ["Si", 0.1738, 0.4706, 0.6257], ["O", 0.5717, 0.5002, 0.7771], ["O", 0.1607, 0.7962, 0.5871], ["O", 0.053, 0.7639, 0.9615], ["O", 0.817, 0.5468, 0.6216], ["O", 0.6418, 0.8569, 0.6589], ["O", 0.3074, 0.5438, 0.6262], ["La", 0.4987, 0.0001, 0.9131], ["O", 0.8208, 0.8253, 0.7129], ["O", 0.1219, 0.6254, 0.4476], ["O", 0.3334, 0.0665, 0.7344], ["O", 0.7008, 0.9072, 0.8776], ["O", 0.7033, 0.6819, 0.4595], ["La", 0.1773, 0.674, 0.7344], ["O", 0.0384, 0.0193, 0.4793], ["N", 0.1092, 0.1189, 0.9847], ["O", 0.2044, 0.548, 0.9567], ["N", 0.1799, 0.1009, 0.8266], ["N", 0.8823, 0.8526, 0.4495], ["O", 0.0402, 0.1887, 0.5406], ["O", 0.6222, 0.1131, 0.4382], ["La", 0.566, 0.2341, 0.5993], ["O", 0.2407, 0.92, 0.9563], ["Si", 0.5703, 0.8213, 0.6158], ["La", 0.0561, 0.1662, 0.9035], ["La", 0.729, 0.2628, 0.9361], ["N", 0.7974, 0.2773, 0.8137], ["O", 0.1995, 0.9976, 0.5357], ["O", 0.9739, 0.5917, 0.7474], ["O", 0.3046, 0.7332, 0.48], ["O", 0.8687, 0.8855, 0.9914], ["Si", 0.691, 0.5668, 0.594], ["O", 0.5679, 0.082, 0.7083], ["O", 0.092, 0.5045, 0.5845], ["N", 0.5546, 0.5043, 0.6124], ["Si", 0.429, 0.5922, 0.6018], ["Si", 0.8801, 0.2287, 0.772], ["O", 0.3913, 0.1822, 0.6615], ["O", 0.3599, 0.3753, 0.9875], ["La", 0.7459, 0.7865, 0.5216], ["O", 0.1451, 0.7911, 0.675], ["O", 0.4928, 0.7777, 0.9539], ["La", 0.9947, 0.7031, 0.6238], ["Si", 0.2613, 0.4593, 0.8257], ["La", 0.0988, 0.8006, 0.5199], ["Si", 0.4339, 0.1515, 0.7116], ["O", 0.514, 0.5114, 0.9101], ["O", 0.9193, 0.3422, 0.8893], ["O", 0.4837, 0.5666, 0.4779], ["O", 0.7082, 0.0541, 0.9629], ["O", 0.5771, 0.1515, 0.5285], ["O", 0.7076, 0.4258, 0.8706], ["Si", 0.7843, 0.8987, 0.6711], ["Si", 0.7779, 0.7769, 0.8684], ["O", 0.4483, 0.7324, 0.6248], ["O", 0.3759, 0.37, 0.4475], ["O", 0.3916, 0.6207, 0.5518], ["O", 0.8301, 0.7951, 0.8202], ["O", 0.9663, 0.4625, 0.4803], ["O", 0.771, 0.2177, 0.5675], ["La", 0.3905, 0.919, 0.8016], ["O", 0.4607, 0.2787, 0.736], ["O", 0.7813, 0.0538, 0.6725], ["O", 0.4288, 0.1099, 0.845], ["O", 0.5192, 0.2145, 0.9541], ["La", 0.1721, 0.2146, 0.7652], ["O", 0.219, 0.3284, 0.6303], ["Si", 0.4315, 0.6804, 0.5062], ["O", 0.6698, 0.6682, 0.8736], ["La", 0.5751, 0.2575, 0.811], ["O", 0.3867, 0.5905, 0.7335], ["O", 0.7758, 0.2281, 0.4843], ["O", 0.6589, 0.0496, 0.8071], ["La", 0.413, 0.0152, 0.5256], ["O", 0.7245, 0.5286, 0.7079], ["O", 0.878, 0.8868, 0.6311], ["La", 0.917, 0.4063, 0.5526], ["Si", 0.1288, 0.8517, 0.927], ["O", 0.9391, 0.293, 0.626], ["O", 0.1705, 0.7484, 0.8938], ["O", 0.9257, 0.2745, 0.9678], ["La", 0.0265, 0.5718, 0.9031], ["O", 0.6606, 0.2687, 0.6655], ["O", 0.1757, 0.0895, 0.6317], ["O", 0.1562, 0.4813, 0.7867], ["O", 0.5095, 0.8029, 0.5134], ["La", 0.2716, 0.8909, 0.6361], ["Si", 0.6523, 0.5399, 0.8992], ["La", 0.3678, 0.6617, 0.8978], ["O", 0.9348, 0.734, 0.5502], ["La", 0.953, 0.1056, 0.6056], ["O", 0.7755, 0.0037, 0.5274], ["La", 0.8911, 0.4174, 0.6836], ["Si", 0.2962, 0.1838, 0.8507], ["N", 0.2415, 0.1762, 0.4812], ["Si", 0.8447, 0.3872, 0.8467], ["O", 0.203, 0.5027, 0.8698], ["O", 0.2003, 0.828, 0.783], ["O", 0.2643, 0.1939, 0.9009], ["O", 0.3649, 0.572, 0.8175], ["N", 0.3163, 0.3165, 0.8213]]}, "definitions": "The barrier for holes is the channel's valence edge less the insulator's, and that for electrons is the insulator's conduction edge less the channel's. By our own rule, the glass's valence edge passes over one filled level for every 20 anions, which in oxides usually puts it 0.2 to 0.7 eV under the highest, and with nitrogen can put it further. Its conduction edge passes over up to as many empty levels that are spread over fewer than ten atoms.", "run_times": ["r²SCAN and HSE06 on the channel's crystal in our DFT code (8 atoms): 26 s on 16 vCPUs (Intel Xeon).", "melt, quench and vibrations of the glass with PET-MAD, 6 runs (101 atoms): 1,865 to 2,825 s each on 4 vCPUs (AMD EPYC).", "r²SCAN relaxation of the glass in our DFT code, 6 runs (101 atoms): 283 to 578 s each on 16 vCPUs (AMD EPYC, Intel Xeon).", "levels of the glass in our DFT code, once with HSE06 and twice with dielectric-dependent PBE0, 6 runs (101 atoms): 199 to 437 s each on 16 vCPUs (AMD EPYC, Intel Xeon).", "melt and quench of the insulator on the channel with PET-MAD, 10 runs (215 atoms): 561 to 1,284 s each on 16 vCPUs (AMD EPYC, Intel Xeon).", "r²SCAN relaxation of the stack in our DFT code, 10 runs (215 atoms): 144 to 646 s each on 16 vCPUs (AMD EPYC, Intel Xeon)."]}